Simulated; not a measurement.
{"material": "amorphous Al₃₇Sn₃₆Zn₂₇ oxide", "family": "amorphous oxide semiconductors", "design": {"base": "Zn", "second": "Sn", "second_percent": 36, "third": "Al", "third_percent": 37, "fourth": null, "fourth_percent": 0}, "nominal_atomic_percent": {"Al": 14.54, "O": 60.71, "Sn": 14.15, "Zn": 10.61}, "method": "The learned potential PET-MAD-S 1.6 cooled 6 melts of about 99 atoms (starting temperature 3300 to 3700 K) at 72 to 81 K/ps, with its pressure corrected to DFT's, to 45% of their starting temperature, and then to 300 K in a few ps. r²SCAN+rVV10 then relaxed each glass's atoms and volume at 0 K. Springs kept the hot anions from pairing. So fast a quench leaves more disorder than a real glass has, and the composition may really crystallise or unmix. VASP then calculated the cells in r²SCAN+rVV10 at one k-point, without spin. A cell counts as relaxed if no force is over 0.15 eV/Å. A learned potential proposes how the ions follow a strain or a field, and directions in which it slides are pinned. That can leave one cell's modulus a fifth too high. The moduli are Voigt's averages, an upper bound. Neighbours are counted within 1.32 times the cation's usual distance to its three nearest anions, and their means are over the cations. The mean bond length averages each kind of bond's median. The formation energy is from the elements' crystals and molecules, whose runs had their own cutoff and k-meshes, with no correction. The electrons' responses are plain r²SCAN's. The spectrum is of independent electrons on a finer mesh, with the empty bands raised by HSE06's shift. Tauc's line is fitted where α is 30,000 to 200,000 per cm, and no gap is given where it ends well below the cells' lowest transitions. The index is at 633 nm, from ε∞ in a finite field, with that spectrum's dispersion.", "check_against_measurements": {"summary": "Against measurements on dense films and bulk glasses of oxides and oxynitrides, this method's mean error, and its root-mean-square error in a change, were: density 1% low and 5% (45 cases); Young's modulus 18% low and 21% (29 cases); index 1% high and 3% (34 cases); dielectric constant κ 3% low and 37% (76 cases); Tauc gap 13% low and 23% (31 cases, and 1 with no value). Over amorphous materials of all sorts, they were 1% high and 2% for 50 bond lengths, and 1% high and 13% for 53 coordination numbers. No formation energy or thermal conductivity was compared.", "properties": {"density": {"bar": "met", "least_change_taken_as_resolved": "12%"}, "Young's modulus": {"bar": "missed, with an error in a change of 21% (23% among films), against a bar of 11% and 64% for predicting no change", "least_change_taken_as_resolved": "26%"}, "refractive index": {"bar": "missed, with an error in a change of 4.1% among films, against a bar of 3.5% and 19% for predicting no change", "least_change_taken_as_resolved": "7%"}, "dielectric constant κ": {"bar": "missed, with an error in a change of 37% (45% among films), against a bar of 15% and 90% for predicting no change", "least_change_taken_as_resolved": "57%"}, "mean bond length": {"bar": "missed, with an error in a change of 2.7% among films, against a bar of 2% and 22% for predicting no change", "least_change_taken_as_resolved": "4%"}, "mean coordination number": {"bar": "missed, with an error in a change of 13% (15% among films), against a bar of 10% and 69% for predicting no change", "least_change_taken_as_resolved": "17%"}}}, "density_g_per_cm3": {"mean": 5.252, "standard_error": 0.043, "cells": 6}, "youngs_modulus_gpa": {"mean": 131.966, "standard_error": 5.385, "cells": 6}, "refractive_index": {"mean": 1.893, "standard_error": 0.004, "cells": 4}, "static_dielectric_constant": {"mean": 11.751, "standard_error": 0.345, "cells": 4}, "mean_coordination": {"mean": 4.983, "standard_error": 0.022, "cells": 6}, "mean_bond_length_angstrom": {"mean": 1.962, "standard_error": 0.004, "cells": 6}, "formation_energy_ev_per_atom": {"mean": -2.252, "standard_error": 0.007, "cells": 6}, "reuss_lower_bound_on_youngs_modulus_gpa": 122.252, "neighbours": {"Al": {"O": {"number": 4.581, "median_distance_angstrom": 1.811}}, "O": {"Al": {"number": 1.094, "median_distance_angstrom": 1.811}, "Sn": {"number": 1.367, "median_distance_angstrom": 2.063}, "Zn": {"number": 0.764, "median_distance_angstrom": 1.998}}, "Sn": {"O": {"number": 5.857, "median_distance_angstrom": 2.063}}, "Zn": {"O": {"number": 4.365, "median_distance_angstrom": 1.998}}}, "notes_on_the_results": {"remarks": ["HSE06's highest filled and lowest empty levels at Γ, which may be a defect's, lie 3.32, 2.87, 2.89, 3.32 eV apart in the cells. It puts the six levels on each side of the gap 1.22 eV further apart, on average, than r²SCAN does.", "No Tauc gap is given, since the fitted line ends below the cells' lowest transitions.", "The cells' own indices are 1.900, 1.896, 1.880, 1.895, and those cells' mean density is 5.199 g/cm³."]}, "run_times": ["melt and quench on the learned potential PET-MAD-S 1.6 (with VASP's single points, to correct its pressure), 6 runs (97 to 104 atoms): 2,392 to 3,412 s each on 16 vCPUs (AMD EPYC, Intel Xeon).", "r²SCAN+rVV10 relaxation in VASP, 6 runs (97 to 104 atoms): 571 to 1,361 s each on 16 vCPUs (AMD EPYC, Intel Xeon).", "r²SCAN response to a field in VASP, 4 runs (97 to 104 atoms): 1,137 to 2,482 s each on 16 vCPUs (AMD EPYC, Intel Xeon).", "r²SCAN+rVV10 force constants in VASP, 4 runs (97 to 104 atoms): 1,113 to 2,308 s each on 16 vCPUs (AMD EPYC, Intel Xeon).", "r²SCAN+rVV10 elastic constants in VASP, 6 runs (97 to 104 atoms): 1,361 to 3,163 s each on 16 vCPUs (AMD EPYC, Intel Xeon).", "HSE06 levels in VASP, 4 runs (97 to 104 atoms): 241 to 316 s each on 16 vCPUs (AMD EPYC, Intel Xeon).", "r²SCAN optical spectrum in VASP, 4 runs (97 to 104 atoms): 1,231 to 1,602 s each on 16 vCPUs (AMD EPYC, Intel Xeon)."]}